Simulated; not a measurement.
{"formula": "Na4NiRuO6", "space_group": "C2", "property": "magnetic ordering temperature, exchange couplings and magnons", "method": {"name": "r²SCAN linear response, with a classical Monte Carlo", "program": "The DFT code and UppASD 6.0.2"}, "notes": ["The spins are turned slightly, with all the electrons free to relax, and the energy is mapped on E = −Σ J e·e over pairs of unit vectors, so a positive J favours parallel spins.", "The magnons are from linear spin-wave theory without anisotropy.", "The response leaves out the U with which the crystal was relaxed.", "The Curie–Weiss temperature is much rougher than an ordering temperature, and can have the wrong sign where couplings compete.", "A coupling's neighbours are the number of such pairs that an atom of its first site has, on average.", "An element's sites are numbered as they come in the structure.", "The remaining notes are on the crystal's structure and ground state.", "r²SCAN+U can choose the wrong magnetic order, or give one to a crystal that really has none."], "caution": "The crystal's structure or ground state is in some doubt; see the notes after the results.", "structure": {"cell": {"a": 5.37, "b": 9.128, "c": 5.62, "beta": 109.63}, "sites": [["Na", "2a", 0, 0, 0], ["Na", "2a", 0, 0.3165, 0], ["Na", "2a", 0, 0.6645, 0], ["Na", "2b", 0, 0.1571, 0.5], ["Ni", "2b", 0, 0.8203, 0.5], ["Ru", "2b", 0, 0.4856, 0.5], ["O", "4c", 0.1977, 0.6563, 0.7046], ["O", "4c", 0.2436, 0.4711, 0.3053], ["O", "4c", 0.238, 0.3452, 0.7177]], "relaxed_in": "r²SCAN+U (U = 2.4 eV on Ni)", "starting_structure": "a calculated one from the Open Quantum Materials Database"}, "values": {"neel_temperature_K": 97, "mean_field_temperature_K": 187, "curie_weiss_temperature_K": 29, "model_keeps_the_order": true, "magnon_bandwidth_meV": 94, "fastest_magnon_speed_km_per_s": 11, "slowest_magnon_speed_km_per_s": 3.9, "mean_spins_with_what_they_induce_μB": {"Ni": 1.09, "Ru": 2.85}, "chief_couplings": [{"pair": "Ni–Ru", "distance_Å": 3.06, "neighbours": 1, "spins": "opposed", "J_meV": -19.6}, {"pair": "Ni–Ru", "distance_Å": 3.08, "neighbours": 2, "spins": "parallel", "J_meV": 12.6}, {"pair": "Ni–Ni", "distance_Å": 5.29, "neighbours": 4, "spins": "opposed", "J_meV": -0.24}, {"pair": "Ru–Ru", "distance_Å": 5.29, "neighbours": 4, "spins": "opposed", "J_meV": 0.39}, {"pair": "Ru–Ru", "distance_Å": 5.37, "neighbours": 2, "spins": "parallel", "J_meV": 2.6}, {"pair": "Ru–Ru", "distance_Å": 6.34, "neighbours": 2, "spins": "opposed", "J_meV": -0.5}]}, "ground_state": {"method": "r²SCAN+U", "program": "dft", "energy_above_hull_meV_per_atom": 25, "magnetic_order": "antiferromagnetic"}, "notes_on_the_results": {"notes": ["In this calculation it is an insulator. The moments on O1 (0.15 μB) and O3 (0.28 μB) count as induced, and not as spins. Induced moments are by Hirshfeld's partitioning.", "All of one atom's couplings add up to: Ni +46.2, Ru +50.6 meV. In such a sum each counts as positive where it favours this order. The model fades them out between 7 and 14 Å, and each sum is of the faded ones, though the chief couplings are given whole. In the model, parallel spins lie 20 meV per spin above this order, with the structure held.", "In the model this order is stable against every small turn, so no spiral, canting or other order lies lower.", "The response is on a k-mesh of 126 points, with a smearing of 0.05 eV.", "Moments on 4d and 5d elements, here Ru, often shrink when they're turned far, which this model leaves out.", "With the same couplings, quantum spins that all had one S would have mean-field and Curie–Weiss temperatures (S + 1)/S times as large as these classical ones. But the model's moments differ in size, and if the real spins do too, no such factor holds.", "For Cr, Mn, Fe and Ni, r²SCAN's couplings are usually too strong (judging by Alaei et al., arXiv:2504.15764). Classical spins order too low, which partly hides that in the temperature.", "The remaining notes are on the crystal's structure and ground state.", "The crystal has moments on Ru, which has no U, and in our tests on such compounds the gap in r²SCAN+U was typically a third of HSE06's.", "The ground state leaves out spin–orbit coupling, which is strong on Ru, and can change or remove the moments, and with them the order and any gap."]}, "run_times": {"this_property": ["r²SCAN single point (24 atoms, 64 k-points, spin-polarised, light settings): 52 s on 16 vCPUs (Intel Xeon).", "r²SCAN single point with exchange couplings (24 atoms, 126 k-points, spin-polarised): 5.5 min on 16 vCPUs (Intel Xeon).", "UppASD, classical Heisenberg Monte Carlo temperature scan with the model's ground state and spin waves (4 spins and 358 couplings per cell, supercells of some thousands of spins): 2.1 min on 2 vCPUs (AMD EPYC).", "Together these used 1.8 vCPU-hours."]}}